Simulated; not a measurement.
{"material": "amorphous SiO₂/largely crystalline HfO₂ with an oxide layer of 75% Ca and 25% Sr", "family": "dipole layers between amorphous silica and largely crystalline hafnia", "design": {"dopant": "Sr", "codopant": "Ca", "share": 75}, "added_cations_1e14_per_cm2": {"Ca": 5.44, "Sr": 1.81}, "method": "Learned potentials made this structure. NEP89 quenched the two films, and PET-MAD relaxed them, and then, with every mass set to 25 u, melted the middle of the stack at 5000 K, held it at 3200 K for 4.5 ps, cooled it to 1400 K in 9 ps and then to 100 K, and relaxed it. r²SCAN at 500 eV (PAW, Γ point, dipole correction) then relaxed it for up to 12 steps, towards 0.12 eV/Å. Atoms tagged 0 stayed where the potentials put them, and those tagged 2 moved as one body. The undoped stacks' and crystalline oxides' values were calculated beforehand in the DFT code, with the same PAW files. A threshold shift is the vacuum step of a blank, which is the same stack with a layer of HfO₂, less this stack's.", "check_against_measurements": "This method missed its check: for six elements, differences between mean shifts were 0.32 V off, where 0.25 was allowed and predicting no change gives 0.44. That supports a large change's direction, and not its size. The other quantities are unchecked. No measured shift was compared for Ca. Measured with Sr alone, in other stacks: the most negative of five caps of unknown dose (Kirsch et al., Applied Physics Letters, 2008), whose shifts were 0.25 to 0.6 V in size (Sivasubramani et al., VLSI Symposium 2007).", "limits": "There is no silicon channel, gate metal or fixed charge, and the layer was put at the interface by hand. The potentials have no explicit long-range electrostatics. PET-MAD's energies favour large dipoles more than r²SCAN's do, so it probably exaggerates differences between layers. The slab's free faces can set its gap. The melt's height is fixed by an assumed volume for each oxide, which the added thickness mostly repeats.", "note": "This is one small glass. Its step scatters from glass to glass by 0.6 to 1.2 V, depending on the layer, so only the mean of many is a prediction. A state's shares are as the DFT code divides it among the atoms, and another division would give other shares.", "zero_of_the_shifts": "The blank only adds HfO₂ to HfO₂, which should shift nothing, yet its vacuum step lies 0.26 ± 0.05 V from that of the stack with no layer, for an unknown cause. So the zero of these shifts is unsure by about that much, and those from the blank were mostly more negative than the measured ones.", "threshold_shift_of_all_cells_V": {"mean": -0.994, "standard_error": 0.088, "cells": 128, "mean_from_the_stack_with_no_layer": -0.729}, "r2SCAN": {"vacuum_step_hafnia_less_silica_eV": -1.631, "slab_gap_eV": 3.525, "highest_filled_state_shares": {"O": 0.93, "Si": 0.04, "Hf": 0.0, "Ca": 0.0, "Sr": 0.02}, "lowest_empty_state_shares": {"O": 0.42, "Si": 0.0, "Hf": 0.57, "Ca": 0.01, "Sr": 0.0}, "threshold_shift_V": 0.13, "largest_force_left_eV_per_angstrom": 0.109, "dopants": {"Ca": {"effective_coordination_number": 4.59, "oxygen_bond_angstrom": 2.323, "share_of_its_oxygens_on_Si": 0.52, "share_of_its_oxygens_on_Hf": 0.57}, "Sr": {"effective_coordination_number": 4.31, "oxygen_bond_angstrom": 2.488, "share_of_its_oxygens_on_Si": 0.67, "share_of_its_oxygens_on_Hf": 0.33}}, "Si_O_Si_bridges": 41, "oxygens_on_one_Si": 14, "O_O_bonds": 0}, "structure_from_the_learned_potentials": {"cell_angstrom": [10.5, 10.5, 29.0], "elements": "O Si O O O O Si O O O Si O O O Si O O Si O Si O Si O O O Si O Si Si O Si Si O O O O Si O O O O O Si O O O O O Si Si Si Si O O O O O O O O Si O O Si Si Si O O Si O Si O O Hf O Hf Hf Hf Hf O Hf O Hf Hf O O Hf O Hf O Hf O Hf O O Hf O O O Hf O Hf O O O O O O O O O O Hf O O O O O O O O O O O Hf Hf Hf O Hf O O Hf O O O O Hf O Hf O Hf O O O Ca O Sr O O Sr O O Ca Ca Ca O O O Ca Ca", "tags": "0101000010011010010001010111010000100011110111101101010110111110100100111122112212211212121122221111122122211221212221111222122111121211122221211111111111111111", "positions_angstrom": [[2.121, 7.28, 5.344], [6.836, 9.812, 9.73], [10.264, 1.556, 8.079], [3.517, 3.353, 11.411], [2.691, 8.242, 7.833], [8.355, 8.876, 6.899], [4.831, 10.38, 6.228], [0.05, 10.174, 6.118], [7.656, 0.895, 9.668], [6.27, 8.581, 8.466], [0.687, 0.964, 6.855], [8.049, 8.848, 10.362], [1.396, 2.675, 10.072], [10.127, 7.461, 5.715], [9.955, 6.229, 12.853], [0.096, 8.623, 8.131], [5.405, 4.219, 6.494], [6.364, 4.988, 9.83], [1.073, 3.748, 7.684], [0.381, 2.865, 8.838], [3.674, 9.359, 5.649], [8.189, 3.475, 13.211], [3.021, 3.514, 5.821], [6.642, 7.395, 12.163], [0.8, 4.905, 5.36], [4.109, 4.806, 11.829], [3.958, 5.851, 16.174], [2.574, 9.555, 15.763], [0.868, 6.426, 5.928], [6.917, 3.509, 9.451], [1.425, 3.586, 6.108], [3.498, 0.993, 8.45], [4.831, 1.484, 5.754], [4.603, 10.494, 7.82], [5.62, 9.994, 10.693], [6.742, 6.724, 6.737], [9.913, 8.779, 6.669], [4.023, 2.496, 8.052], [3.284, 0.964, 10.045], [6.797, 3.929, 13.885], [9.271, 7.068, 11.602], [8.039, 2.754, 11.725], [6.857, 8.356, 6.98], [5.613, 4.872, 11.253], [0.927, 5.826, 12.244], [9.453, 3.188, 9.601], [7.515, 6.128, 9.97], [1.055, 6.288, 7.546], [1.932, 6.804, 11.394], [2.561, 6.662, 16.22], [1.317, 7.613, 8.436], [7.746, 7.356, 11.024], [0.813, 2.128, 5.706], [10.083, 7.454, 13.907], [2.126, 0.716, 7.598], [4.072, 1.978, 14.295], [2.49, 10.343, 14.347], [6.137, 9.443, 5.984], [9.158, 4.863, 13.213], [1.241, 7.212, 9.972], [2.586, 1.445, 13.968], [2.149, 1.359, 12.356], [4.088, 5.133, 13.385], [5.452, 5.758, 7.107], [8.028, 2.484, 10.09], [3.242, 7.932, 6.316], [4.287, 6.706, 6.5], [2.1, 8.228, 12.112], [4.372, 2.923, 6.509], [5.309, 5.519, 8.714], [2.6, 2.116, 10.984], [3.29, 6.009, 11.064], [3.918, 9.862, 16.629], [6.226, 8.536, 16.235], [2.557, 3.33, 21.635], [4.308, 4.744, 22.121], [4.369, 5.642, 18.302], [9.493, 3.123, 19.465], [4.307, 9.991, 22.134], [6.062, 5.856, 21.84], [6.081, 8.207, 19.594], [9.556, 3.326, 21.639], [0.807, 4.741, 22.121], [2.548, 8.17, 19.676], [2.599, 4.382, 18.106], [2.557, 0.604, 21.838], [9.521, 8.189, 19.534], [4.306, 8.617, 23.606], [0.66, 0.463, 18.271], [7.803, 3.368, 23.593], [4.424, 0.52, 18.3], [5.905, 4.41, 17.911], [9.558, 2.075, 23.223], [2.557, 8.578, 21.651], [4.304, 3.372, 23.592], [0.808, 9.989, 22.134], [9.491, 9.606, 18.085], [5.721, 7.16, 17.816], [2.544, 1.365, 18.066], [0.773, 5.627, 18.273], [7.519, 10.152, 16.162], [7.809, 4.742, 22.124], [0.807, 6.176, 23.652], [7.819, 1.899, 19.55], [4.308, 0.933, 23.651], [6.054, 3.331, 21.637], [6.055, 8.579, 21.651], [0.759, 4.445, 19.975], [7.832, 4.388, 19.946], [0.808, 0.931, 23.652], [0.81, 3.37, 23.591], [9.576, 1.629, 17.67], [2.558, 7.322, 23.23], [4.351, 4.45, 20.009], [7.813, 6.175, 23.654], [9.557, 0.598, 21.843], [6.06, 0.604, 21.84], [9.825, 6.993, 17.848], [9.772, 4.295, 17.798], [6.042, 1.65, 17.718], [7.809, 9.709, 19.994], [9.559, 5.854, 21.836], [9.556, 8.575, 21.649], [4.307, 6.177, 23.65], [6.128, 3.14, 19.462], [7.806, 9.989, 22.136], [6.058, 2.079, 23.221], [7.785, 7.182, 19.598], [2.553, 2.976, 19.547], [4.382, 1.975, 19.731], [1.231, 9.852, 16.631], [2.558, 2.08, 23.22], [4.084, 9.698, 19.854], [2.556, 5.856, 21.836], [5.33, 8.323, 14.577], [2.512, 7.103, 17.843], [7.81, 0.353, 18.176], [7.808, 0.93, 23.656], [9.559, 7.322, 23.23], [0.808, 8.617, 23.606], [6.059, 7.325, 23.232], [4.266, 7.093, 19.854], [7.803, 8.616, 23.607], [6.066, 9.643, 18.179], [10.21, 3.008, 15.793], [0.715, 1.953, 19.708], [4.53, 8.853, 12.371], [0.985, 9.674, 19.838], [0.842, 7.087, 19.845], [6.411, 1.766, 15.061], [7.596, 7.172, 15.883], [1.304, 5.65, 16.108], [7.791, 5.791, 17.783], [6.172, 6.144, 13.977], [9.595, 8.271, 15.981], [2.465, 7.984, 15.33], [8.797, 2.387, 14.249], [1.57, 2.397, 14.789], [3.197, 4.01, 15.055], [0.042, 9.002, 12.186]]}, "structure_after_r2SCAN": {"cell_angstrom": [10.5, 10.5, 29.0], "elements": "O Si O O O O Si O O O Si O O O Si O O Si O Si O Si O O O Si O Si Si O Si Si O O O O Si O O O O O Si O O O O O Si Si Si Si O O O O O O O O Si O O Si Si Si O O Si O Si O O Hf O Hf Hf Hf Hf O Hf O Hf Hf O O Hf O Hf O Hf O Hf O O Hf O O O Hf O Hf O O O O O O O O O O Hf O O O O O O O O O O O Hf Hf Hf O Hf O O Hf O O O O Hf O Hf O Hf O O O Ca O Sr O O Sr O O Ca Ca Ca O O O Ca Ca", "tags": "0101000010011010010001010111010000100011110111101101010110111110100100111122112212211212121122221111122122211221212221111222122111121211122221211111111111111111", "positions_angstrom": [[2.121, 7.28, 5.344], [6.894, 9.763, 9.693], [10.264, 1.556, 8.079], [3.543, 3.204, 11.36], [2.691, 8.242, 7.833], [8.355, 8.876, 6.899], [4.831, 10.38, 6.228], [0.05, 10.174, 6.118], [7.685, 0.823, 9.514], [6.27, 8.581, 8.466], [0.687, 0.964, 6.855], [8.125, 8.763, 10.245], [1.381, 2.589, 10.069], [10.127, 7.461, 5.715], [9.961, 6.044, 12.685], [0.096, 8.623, 8.131], [5.405, 4.219, 6.494], [6.396, 4.909, 9.755], [1.073, 3.748, 7.684], [0.381, 2.865, 8.838], [3.674, 9.359, 5.649], [8.2, 3.28, 13.084], [3.021, 3.514, 5.821], [6.742, 7.28, 12.01], [0.8, 4.905, 5.36], [4.141, 4.657, 11.742], [3.847, 5.48, 15.996], [2.456, 9.112, 15.547], [0.868, 6.426, 5.928], [6.91, 3.427, 9.337], [1.425, 3.586, 6.108], [3.498, 0.993, 8.45], [4.831, 1.484, 5.754], [4.603, 10.494, 7.82], [5.745, 9.969, 10.731], [6.742, 6.724, 6.737], [9.913, 8.779, 6.669], [4.023, 2.496, 8.052], [3.294, 0.868, 10.03], [6.804, 3.647, 13.798], [9.358, 6.93, 11.426], [8.02, 2.578, 11.604], [6.857, 8.356, 6.98], [5.662, 4.764, 11.192], [0.935, 5.604, 12.107], [9.442, 3.193, 9.565], [7.581, 6.012, 9.841], [1.055, 6.288, 7.546], [1.956, 6.634, 11.347], [2.419, 6.234, 15.985], [1.317, 7.613, 8.436], [7.84, 7.255, 10.87], [0.813, 2.128, 5.706], [10.078, 7.243, 13.757], [2.126, 0.716, 7.598], [4.141, 1.54, 14.14], [2.418, 9.989, 14.178], [6.137, 9.443, 5.984], [9.095, 4.712, 13.02], [1.284, 7.197, 9.963], [2.616, 1.088, 13.869], [2.12, 1.178, 12.284], [4.132, 4.939, 13.297], [5.452, 5.758, 7.107], [8.03, 2.403, 9.969], [3.242, 7.932, 6.316], [4.287, 6.706, 6.5], [2.138, 8.01, 12.137], [4.372, 2.923, 6.509], [5.309, 5.519, 8.714], [2.583, 1.995, 10.961], [3.322, 5.862, 10.981], [3.783, 9.36, 16.456], [6.11, 8.139, 16.017], [2.444, 2.821, 21.39], [4.194, 4.235, 21.876], [4.266, 5.203, 18.07], [9.388, 2.664, 19.22], [4.194, 9.482, 21.89], [5.949, 5.347, 21.596], [5.968, 7.755, 19.35], [9.443, 2.817, 21.394], [0.694, 4.232, 21.876], [2.432, 7.718, 19.432], [2.493, 3.94, 17.868], [2.444, 0.095, 21.594], [9.415, 7.734, 19.294], [4.193, 8.108, 23.362], [0.55, 0.03, 18.04], [7.69, 2.86, 23.349], [4.325, 0.073, 18.072], [5.79, 3.973, 17.666], [9.445, 1.566, 22.978], [2.443, 8.069, 21.406], [4.191, 2.863, 23.347], [0.695, 9.48, 21.89], [9.384, 9.185, 17.868], [5.621, 6.726, 17.582], [2.444, 0.92, 17.845], [0.663, 5.197, 18.055], [7.446, 9.73, 15.934], [7.696, 4.233, 21.88], [0.694, 5.667, 23.407], [7.71, 1.435, 19.33], [4.195, 0.424, 23.406], [5.941, 2.822, 21.392], [5.942, 8.07, 21.406], [0.655, 3.974, 19.732], [7.717, 3.916, 19.705], [0.695, 0.423, 23.408], [0.697, 2.861, 23.347], [9.482, 1.222, 17.45], [2.445, 6.814, 22.986], [4.238, 3.972, 19.761], [7.7, 5.666, 23.41], [9.444, 0.09, 21.599], [5.946, 0.095, 21.596], [9.726, 6.576, 17.606], [9.655, 3.886, 17.584], [5.94, 1.221, 17.481], [7.7, 9.231, 19.759], [9.446, 5.345, 21.592], [9.442, 8.066, 21.405], [4.194, 5.668, 23.406], [6.017, 2.681, 19.21], [7.693, 9.48, 21.892], [5.945, 1.571, 22.977], [7.676, 6.726, 19.344], [2.452, 2.513, 19.3], [4.286, 1.502, 19.506], [1.1, 9.424, 16.387], [2.445, 1.571, 22.976], [3.992, 9.225, 19.616], [2.443, 5.347, 21.591], [5.243, 7.978, 14.356], [2.345, 6.695, 17.598], [7.711, -0.081, 17.958], [7.695, 0.421, 23.412], [9.446, 6.813, 22.986], [0.695, 8.108, 23.362], [5.946, 6.816, 22.987], [4.142, 6.625, 19.613], [7.69, 8.107, 23.363], [5.974, 9.218, 17.956], [10.299, 2.775, 15.62], [0.608, 1.488, 19.487], [4.575, 8.575, 12.147], [0.872, 9.207, 19.591], [0.735, 6.618, 19.631], [6.492, 1.372, 14.808], [7.486, 6.789, 15.646], [1.193, 5.186, 15.874], [7.69, 5.356, 17.518], [6.268, 5.882, 13.726], [9.456, 7.957, 15.791], [2.338, 7.555, 15.087], [8.885, 2.195, 14.074], [1.678, 2.063, 14.741], [3.362, 3.61, 14.888], [0.122, 8.849, 12.115]]}, "run_times": ["melt and quench of 2 cells with the learned potential PET-MAD, 64 runs (160 atoms): 1,913 to 5,039 s each on 4 vCPUs (AMD EPYC, Intel Xeon).", "r²SCAN relaxation, 128 runs (160 atoms): 140 to 830 s each on 16 vCPUs (AMD EPYC, Intel Xeon).", "HSE06 single point, 4 runs (160 atoms): 437 to 638 s each on 16 vCPUs (AMD EPYC)."]}